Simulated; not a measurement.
{"formula": "MgCo4O8", "space_group": "C2/m", "property": "electric field gradients and quadrupole couplings", "method": {"name": "r²SCAN+U (U = 2.3 eV on Co)", "program": "dft", "known_error": "In our tests on 74 crystals, none a known magnet or with a U, 83 quadrupole couplings lay typically 10% from the measured ones, but small ones can be far off, and in four salts with nearly degenerate d orbitals Fe's Mössbauer splittings were mostly 1.6 to 3 times too large."}, "notes": ["The gradients are for atoms at rest. Vzz is the tensor's principal value of largest size. A coupling is the size of eQVzz/h, for the isotope's tabulated quadrupole moment Q (Stone, IAEA, INDC(NDS)-0833, 2021). A site's number counts its element's sites in the structure's order.", "The gradients are those of the magnetic state, whose order, uneven filling of the orbitals or slight distortion can give a site a gradient or an asymmetry that the structure's symmetry forbids. Where it makes a site's atoms differ, the largest is given. An NQR line leaves out the hyperfine field of that order, which would split it.", "The remaining notes are on the crystal's structure and ground state.", "In our tests on oxides, the gap in r²SCAN with a U missed measured ones by 0.5 eV on average, and was about as often too wide as too narrow.", "r²SCAN+U can choose the wrong magnetic order, or give one to a crystal that really has none.", "With a U, an order of the d orbitals can distort a crystal far more than it really does."], "caution": "Some of these results are doubtful; see the notes after them.", "values": {"sites": {"Mg": {"Vzz_1e21_V_per_m2": -0.68, "asymmetry": 0.77, "isotope": "25Mg", "quadrupole_coupling_size_MHz": 3.25, "highest_NQR_line_MHz": 0.893}, "Co1": {"Vzz_1e21_V_per_m2": -1.49, "asymmetry": 0.35, "Vzz_axis": "at 58° to its shortest bond (to O)", "isotope": "59Co", "quadrupole_coupling_size_MHz": 15.2, "highest_NQR_line_MHz": 3.21}, "Co2": {"Vzz_1e21_V_per_m2": 1.09, "asymmetry": 0.72, "Vzz_axis": "at 35° to its shortest bond (to O)", "isotope": "59Co", "quadrupole_coupling_size_MHz": 11.1, "highest_NQR_line_MHz": 2.25}, "Co3": {"Vzz_1e21_V_per_m2": 13.0, "asymmetry": 0.96, "Vzz_axis": "at 55° to its shortest bond (to O)", "isotope": "59Co", "quadrupole_coupling_size_MHz": 132, "highest_NQR_line_MHz": 25.5}, "O1": {"Vzz_1e21_V_per_m2": -3.2, "asymmetry": 0.83, "isotope": "17O", "quadrupole_coupling_size_MHz": 1.98, "highest_NQR_line_MHz": 0.54}, "O2": {"Vzz_1e21_V_per_m2": 2.32, "asymmetry": 0.89, "isotope": "17O", "quadrupole_coupling_size_MHz": 1.44, "highest_NQR_line_MHz": 0.387}, "O3": {"Vzz_1e21_V_per_m2": 3.13, "asymmetry": 0.76, "isotope": "17O", "quadrupole_coupling_size_MHz": 1.94, "highest_NQR_line_MHz": 0.533}}}, "structure": {"cell": {"a": 9.672, "b": 5.593, "c": 5.794, "beta": 123.2}, "sites": [["Mg", "2a", 0, 0, 0], ["Co", "2c", 0, 0, 0.5], ["Co", "2d", 0, 0.5, 0.5], ["Co", "4f", 0.25, 0.25, 0.5], ["O", "4i", 0.2331, 0, 0.6928], ["O", "4i", 0.2616, 0, 0.2931], ["O", "8j", 0.0201, 0.2455, 0.295]], "relaxed_in": "r²SCAN+U (U = 2.3 eV on Co)", "starting_structure": "a calculated one from the Alexandria database"}, "ground_state": {"method": "r²SCAN+U", "program": "dft", "energy_above_hull_meV_per_atom": 97, "magnetic_order": "antiferromagnetic"}, "notes_on_the_results": {"notes": ["By Löwdin's projections, Co1's d orbitals hold 7.30 electrons, and dxy + dx²−y² − (dxz + dyz)/2 − dz² is −0.13, with z along the axis of Vzz; Co2's d orbitals hold 7.20 electrons, and dxy + dx²−y² − (dxz + dyz)/2 − dz² is −0.02, with z along the axis of Vzz; Co3's d orbitals hold 7.09 electrons, and dxy + dx²−y² − (dxz + dyz)/2 − dz² is +0.37, with z along the axis of Vzz. These counts move charge from anions to cations, so they compare only between sites with like neighbours, and to about 0.03 electron. A positive imbalance makes Vzz more positive, but uneven p orbitals, which aren't counted, often outweigh it.", "Where the asymmetry is near 1, Vzz's sign and axis say little.", "The remaining notes are on the crystal's structure and ground state.", "The crystal's structure is within 0.1 Å of space group R-3m.", "The crystal's relaxation began in space group R-3m with 13 atoms in the primitive cell, and didn't keep that symmetry.", "The electrons with a U may settle in several states, and this is the lowest that a search found in this cell."]}, "run_times": {"this_property": ["r²SCAN+U single point with electric field gradients, with its SCF unconverged, 2 runs (26 atoms, 180 k-points, spin-polarised): 6.6 to 16 min each on 16 vCPUs.", "r²SCAN+U single point with electric field gradients (26 atoms, 180 k-points, spin-polarised): 9.8 min on 32 vCPUs (AMD EPYC).", "r²SCAN+U single point, with its SCF unconverged (26 atoms, 180 k-points, spin-polarised): 9.6 min on 16 vCPUs (AMD EPYC).", "r²SCAN+U single point (26 atoms, 180 k-points, spin-polarised): 10 min on 32 vCPUs (Intel Xeon).", "Together these used 19 vCPU-hours."]}}